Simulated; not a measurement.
{"formula": "Y2Ir2In3", "space_group": "C2/m", "property": "Bader charges", "method": {"name": "r²SCAN, with Bader's analysis of the density", "program": "our DFT code", "known_error": "In our tests on over 100 crystals, our DFT code's and VASP's mean charges of an element differed by 0.01 e in the median, and by about 0.3 e at most, in perchlorates, where our DFT code's match a calculation with all the electrons."}, "notes": ["Sites are numbered by element in the order of the structure's list, and are given only where an element's atoms differ by 0.05 e or more.", "A Bader charge is not an oxidation state: in a salt it's usually smaller, and in an alloy it also counts how the atoms share the space.", "Our own script averages the atoms' charges, and gives any maximum of the density on a bond between two like atoms of a non-metal or metalloid to those atoms.", "Electrons between the atoms, as in an electride, count as an atom's unless the density has a maximum there.", "The values leave out spin–orbit coupling."], "structure": {"cell": {"a": 10.176, "b": 4.368, "c": 7.359, "beta": 111.79}, "sites": [["Y", "4i", 0.3483, 0, 0.2072], ["Ir", "4i", 0.3553, 0, 0.8061], ["In", "2a", 0, 0, 0], ["In", "4i", 0.1319, 0, 0.4492]], "relaxed_in": "r²SCAN", "starting_structure": "a calculated one from the Alexandria database"}, "values": {"mean_charges_e": {"Y": 1.7, "Ir": -1.8, "In": 0.06}, "charges_of_unlike_sites_e": {"In1": 0.27, "In2": -0.04}, "mean_basin_volumes_Å3": {"Y": 15.9, "Ir": 27.2, "In": 21.9}}, "ground_state": {"method": "r²SCAN", "program": "our DFT code", "energy_above_hull_meV_per_atom": 17, "magnetic_order": "none"}, "run_times": {"this_property": ["Our DFT code, r²SCAN single point with Bader charges (7 atoms, 576 k-points): 29 s on 4 vCPUs (AMD EPYC)."]}}